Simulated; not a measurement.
{"formula": "AgInTeS", "space_group": "Cc", "property": "point defect", "of": {"defect": "N on S's site"}, "method": {"name": "DD-RSH-CAM supercell at one k-point, with the atoms held where r²SCAN+rVV10 left them after a search in PBEsol, and corrected for its size", "program": "VASP 6.6.1, with our DFT code for the band gap and the permittivities, and pydefect 0.10.1 for the correction", "known_error": "Four deep acceptors' levels were 0.4 to 1.2 eV deeper than measured."}, "notes": ["Charges from +1 to −1 were calculated, in a supercell of 48 atoms whose images lie 11.4 Å apart. There, at one mean-value k-point, away from Γ, VASP relaxed eight defect structures with PBEsol, and then, with r²SCAN+rVV10, the best at each charge that the defect held. A relaxation stops, often at its first step in the second functional, once it is predicted to gain under 4 meV more in the first or 8 meV in the second, and that gain is counted. One that runs out of steps may have up to 50 meV left. The size correction (after Kumagai and Oba) uses a static permittivity of 10.8 to 12.1 by axis.", "Only the nearest neighbours are listed, so longer bonds may be left out.", "The remaining notes are on the crystal's structure and ground state.", "r²SCAN+rVV10 puts Cu's and Ag's filled d levels too high, so such a compound's gap is typically 0.6 to 1.1 eV too narrow, and can close."], "structure": {"cell": {"a": 8.691, "b": 8.729, "c": 7.32, "beta": 124.99}, "sites": [["Ag", "4a", 0, 0.1568, 0], ["In", "4a", 0.0345, 0.3861, 0.5001], ["Te", "4a", 0.1433, 0.1172, 0.7469], ["S", "4a", 0.1464, 0.3856, 0.2531]], "relaxed_in": "r²SCAN+rVV10", "starting_structure": "a calculated one from the Open Quantum Materials Database"}, "values": {"host_band_gap_eV": 1.44, "stable_charges": [0, -1], "transition_levels": [{"charges": "0/-1", "above_valence_band_eV": 0.36, "below_conduction_band_eV": 1.07}]}, "ground_state": {"method": "r²SCAN+rVV10", "program": "our DFT code", "energy_above_hull_meV_per_atom": 34, "magnetic_order": "none"}, "repeats": [{"of": "the study of a defect in DD-RSH-CAM", "report": ["Our DFT code repeated one DD-RSH-CAM run for each charge that counts, on the structure that was picked from VASP's runs, with its own PAW files. Counting from the valence-band top, it has (0/−1) at 0.34 eV (0.36 eV). VASP's values are in brackets. The gap, the step from the supercell's k-point to the true valence-band top and the permittivity weren't repeated. Our DFT code's orbitals weren't examined, so VASP's runs decide which states count.", "VASP finds no donor level, and the states that our DFT code repeated give none."], "run_times": {"this_calculation": ["Our DFT code, DD-RSH-CAM single point, 4 runs (48 atoms, 1 k-point): from 5.5 min (charged cell) to 19 min (spin-polarised) on 16 vCPUs, summing to 43 min.", "pydefect, finite-size charge corrections, 2 runs: 2 s each on 4 vCPUs.", "Our DFT code, r²SCAN+rVV10 single point with band energies (8 atoms, 80 k-points, bands at 26 k-points): 20 s on 4 vCPUs (Intel Xeon).", "Together these used 11 vCPU-hours."]}}], "notes_on_the_results": {"notes": ["VASP then ran DD-RSH-CAM on three of the defect's structures and on the perfect cell, with the atoms held. Those are the states that were stable in r²SCAN or might become so, and the hybrid hasn't tested any other charge. The valence-band top is the perfect cell's highest level, moved by r²SCAN's step from its k-point to the true top, and the gap of 1.4 eV is DD-RSH-CAM's by our DFT code. These values leave out spin–orbit coupling, which narrows the ground state's gap by 0.05 eV. DD-RSH-CAM's share of exact exchange falls from 100% at short range to 12% at long range, which is the inverse of the crystal's electronic permittivity, and is half way between at 0.4 Å.", "As the Fermi level rises through the gap, the defect's charge goes from 0 to −1. (0/−1) lies 0.36 eV above the valence-band top and 1.07 eV below the conduction-band bottom. No positive state was found to be stable in the gap (though the crossing (+1/0) lies only 0.32 eV inside the valence band).", "Counting from the valence-band top, the study from r²SCAN+rVV10's energies, in HSE06's gap of 1.2 eV, has (0/−1) shallow, about 0.04 eV from the valence-band top by a hydrogen-like model.", "At a charge of −1, it has 2 In at 2.09 Å and 2 Ag at 2.21 Å, where S had 2 In at 2.50 Å and 2 Ag at 2.52 to 2.55 Å. At a charge of 0, with one unpaired electron and 49% of the atoms' spin on one N, it has 2 In at 2.11 Å and 2 Ag at 2.21 Å, where S had 2 In at 2.50 Å and 2 Ag at 2.52 to 2.55 Å."]}, "run_times": {"this_property": ["Our DFT code, r²SCAN DFPT permittivity and Born charges with their ground state (8 atoms, 180 k-points, further k-points of its own for the field's response): 2.2 min on 16 vCPUs (AMD EPYC).", "Our DFT code, RPA@r²SCAN dielectric matrix at one q-point with its ground state (8 atoms, 4 k-points, 949 empty bands, 150 eV screening cutoff): 39 s on 16 vCPUs (Intel Xeon).", "Our DFT code, DD-RSH-CAM single point (8 atoms, 75 k-points): 1.7 min on 16 vCPUs (AMD EPYC).", "Our DFT code, DD-RSH-CAM's screened stand-in single point with band energies (8 atoms, 75 k-points, bands at 1 k-point): 1.9 min on 16 vCPUs (AMD EPYC).", "Our DFT code, r²SCAN single point, 2 runs (8 atoms): 7 s (45 k-points) and 15 s (180 k-points) on 4 vCPUs (AMD EPYC).", "Our DFT code, r²SCAN single point with band energies (8 atoms, 5×5×5 k-mesh, bands at 171 k-points): 21 s on 16 vCPUs (AMD EPYC).", "Our DFT code, r²SCAN single point with band energies (8 atoms, 5×5×5 k-mesh, bands at 5 k-points): 23 s on 4 vCPUs (AMD EPYC).", "Our DFT code, HSE06 single point with band energies (8 atoms, 75 k-points, bands at 1 k-point): 2.2 min on 16 vCPUs (AMD EPYC).", "Our DFT code, HSE06 single point (8 atoms, 75 k-points): 1.8 min on 16 vCPUs (AMD EPYC).", "Our DFT code, r²SCAN single point with band energies (8 atoms, 80 k-points, bands at 4 k-points): 12 s on 4 vCPUs (AMD EPYC).", "Our DFT code, r²SCAN DFPT Γ-point phonons, permittivity and Born charges with their ground state (8 atoms, 180 k-points, further k-points of its own for the field's response): 2.6 min on 16 vCPUs (AMD EPYC).", "pydefect, finite-size charge corrections, 10 runs: 2 to 3 s each on 4 vCPUs, summing to 21 s.", "Its runs, timed or not, include those on the perfect crystal, and the semilocal search for the defect's structures."]}}